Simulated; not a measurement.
{"material": "amorphous Si₅₈Al₃₂P₁₀ oxide", "nominal_atomic_percent": {"Al": 11.07, "O": 65.4, "P": 3.46, "Si": 20.07}, "how_its_cells_were_made": "The learned potential PET-MAD-S 1.6 cooled 6 melts of about 99 atoms (starting temperature 4000 to 4500 K) at 89 to 99 K/ps, with its pressure corrected to DFT's, to 45% of their starting temperature, and then to 300 K in a few ps. VASP, in r²SCAN+rVV10 without spin, then relaxed each glass's atoms and volume at 0 K. Springs kept the hot anions from pairing. So fast a quench leaves more disorder than a real glass has, and the composition may really crystallise or unmix.", "cell": "Number 3 of 6. One cell's values scatter about the glass's.", "atoms_in_the_cell": {"Al": 11, "O": 64, "P": 3, "Si": 20}, "structure": {"method": "A learned potential's quench, last relaxed in r²SCAN+rVV10 by our DFT code.", "cubic_cell_side_angstrom": 10.98, "positions_angstrom": {"Al": [[4.89, 3.37, 10.35], [1.0, 10.78, 10.08], [3.32, 5.84, 6.45], [8.68, 5.45, 1.48], [0.63, 6.55, 4.55], [1.06, 2.82, 3.59], [9.48, 0.94, 6.27], [5.27, 4.07, 6.13], [1.69, 8.66, 6.07], [3.43, 1.08, 3.04], [7.76, 10.9, 8.2]], "O": [[6.85, 9.45, 2.14], [8.21, 8.02, 3.98], [6.04, 0.07, 7.71], [5.23, 9.07, 6.18], [5.84, 4.67, 9.88], [2.36, 10.02, 10.74], [1.49, 3.58, 8.32], [9.2, 4.65, 2.95], [8.58, 1.57, 7.72], [3.94, 2.72, 9.06], [1.21, 3.35, 10.93], [8.04, 7.2, 6.51], [0.57, 5.99, 2.97], [8.15, 4.17, 8.55], [7.12, 5.7, 4.57], [6.02, 0.2, 0.34], [2.17, 1.57, 4.35], [0.66, 10.34, 2.79], [6.12, 2.76, 5.47], [9.8, 6.04, 5.04], [7.25, 2.71, 3.15], [8.68, 3.54, 5.28], [8.16, 1.37, 1.14], [5.67, 7.47, 3.38], [10.95, 1.73, 2.66], [4.67, 9.1, 8.66], [0.19, 8.05, 1.55], [8.0, 4.03, 0.78], [4.23, 2.6, 3.14], [2.29, 8.58, 7.71], [3.9, 6.58, 7.88], [10.11, 5.86, 0.63], [5.32, 4.96, 2.67], [2.19, 1.0, 1.76], [0.23, 3.89, 4.68], [1.03, 8.27, 4.19], [3.55, 4.03, 6.76], [2.69, 1.59, 6.92], [10.07, 2.77, 9.5], [8.24, 1.05, 5.07], [4.62, 10.89, 2.63], [7.31, 2.05, 9.82], [0.19, 1.11, 6.05], [1.26, 1.28, 9.29], [4.73, 9.03, 0.7], [3.72, 3.95, 0.72], [1.89, 6.62, 5.79], [7.06, 9.03, 8.03], [7.33, 6.58, 9.01], [9.4, 8.15, 8.5], [7.65, 6.84, 1.72], [3.12, 7.67, 10.19], [4.6, 5.53, 5.12], [0.06, 0.31, 0.55], [5.79, 2.86, 1.01], [6.13, 4.98, 7.25], [9.22, 10.28, 7.19], [0.09, 9.87, 8.86], [1.93, 3.77, 2.46], [8.23, 10.67, 9.86], [1.75, 5.81, 0.74], [2.15, 10.28, 5.62], [10.93, 8.65, 6.59], [2.6, 8.56, 1.94]], "P": [[10.25, 9.24, 7.79], [0.7, 0.63, 1.89], [5.58, 9.58, 7.51]], "Si": [[8.57, 2.69, 8.94], [7.46, 2.77, 1.56], [5.63, 5.96, 3.91], [7.53, 2.46, 4.74], [7.92, 7.65, 8.02], [1.77, 0.83, 5.82], [6.79, 5.06, 8.68], [3.43, 7.94, 8.61], [9.72, 4.41, 4.41], [1.15, 8.78, 2.63], [0.71, 2.75, 9.51], [4.73, 3.61, 2.06], [3.16, 8.8, 0.39], [7.46, 0.71, 10.82], [8.27, 6.78, 5.0], [7.12, 7.97, 2.71], [0.37, 6.42, 1.43], [2.91, 2.91, 7.84], [2.05, 4.25, 0.96], [5.52, 10.16, 1.52]]}}, "density": {"method": "The volume that VASP's r²SCAN+rVV10 gave after the learned potential's quench.", "known_error": "It was 4% from the measured density (root mean square) in 45 oxide glasses and dense films.", "g_per_cm3": 2.48}, "thermal_conductivity": {"method": "Calculated by the harmonic theory of Allen and Feldman, in r²SCAN+rVV10 without spin, by our plane-wave PAW DFT code. That relaxed the cell's atoms again at its volume, to 0.003 eV/Å, and found its force constants by perturbation theory, at 500 eV and Γ. They were interpolated to 4×4×4 wavevectors, with the long-ranged forces of the Born charges. A mode's diffusivity sums its couplings to the others by the heat flux, and we gave that sum's delta function a Gaussian's standard deviation of 1.5 meV, which is four spacings of the lower half of the modes. The modes have Bose–Einstein statistics, and the structure is frozen at every temperature. Anharmonicity, the long free paths of sound waves, any electrons' heat and a film's interfaces are left out.", "known_error": "It usually reads low, and it failed its check on films. For about 55 bulk oxide glasses at room temperature, it gave a median 0.8 of the measured value, and 0.65 to 1.1 for eight in ten. About a quarter of those were measured as diffusivities, which we multiplied by our own heat capacities. For 19 oxide and nitride films the median was 0.8 too, but that range was 0.5 to 1.6, and it predicted the changes between one laboratory's films no better than assuming none. In–Zn and In–Ga–Zn oxides read 0.45 to 0.75, and no oxide of Hf or Zr could be checked. Other temperatures are nearly unchecked, and the cold values can be much lower still, as Si₃N₄'s was at 100 K.", "at_300_k_w_per_m_k": 0.909, "along_x_y_and_z_at_300_k_w_per_m_k": [0.951, 0.88, 0.896], "by_temperature_w_per_m_k": {"100 K": 0.43, "150 K": 0.614, "200 K": 0.744, "250 K": 0.838, "300 K": 0.909, "400 K": 1.01, "500 K": 1.07, "600 K": 1.11}}, "dielectric_response": {"method": "Perturbation theory in r²SCAN+rVV10 by our DFT code, on a shifted 2×2×2 mesh, with the ions' part from the harmonic modes at Γ. One soft mode can dominate that part in a cell.", "known_error": "These weren't themselves checked against measurements. In 356 oxide cells both constants were a median 2% above those of a method in VASP, whose static constant erred by about 25% against measured oxides. That one was 1.6 to 1.8 times too high for five of nine films with much La or Zr, and only 0.4 to 0.6 of the four highest measured constants, those of Nb₂O₅, SrTa₂O₆, LaLuO₃ and a bismuth borate.", "electronic_dielectric_constant": 2.32, "static_dielectric_constant": 4.89, "mean_born_charges_e": {"Al": 2.74, "O": -1.62, "P": 3.36, "Si": 3.17}}, "run_times": ["r²SCAN+rVV10 relaxation, perturbation theory with a field and Allen–Feldman sums in our DFT code (98 atoms): 382 s on 16 vCPUs (AMD EPYC)."]}